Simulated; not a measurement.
{"formula": "La3Pd7P4", "space_group": "C2/m", "property": "relaxed structure and formation energy", "method": {"name": "r²SCAN", "program": "dft", "known_error": "On compounds other than oxides and halides in our tests, it missed measured formation enthalpies by 0.06 eV per atom and volumes by 1.6% on average. Its competing phases and elements may have used any of our builds. Put on one zero, their energies agreed within 0.13 meV per atom in nine of ten, but about one magnetic run in fifty ended in another state."}, "notes": ["A learned potential took the relaxation's first steps, and DFT finished it. No distortion of lower symmetry was looked for, except any that an order of spins or orbitals brings, so the crystal may be unstable against one.", "The hull is built from a list of measured and predicted phases of these elements, in the same method. Most of those were relaxed by a learned potential and then loosely by DFT, which in a few left the potential's cell as it was.", "In our tests the cohesive energies of 22 transition metals missed by 0.4 eV per atom on average, and a compound carries its elements' errors in proportion.", "The states at the Fermi level are averaged over about 0.1 eV.", "A label such as La1 counts that element's sites, in the structure's order.", "The formation energy is relative to double hcp La, fcc Pd (ferromagnetic in r²SCAN, unlike the real metal; the moments lower that metal by about 10 meV per Pd atom) and black P (measured enthalpies usually start from red P or else from white P, which lies higher)."], "caution": "Some of these results are doubtful; see the notes after them.", "structure": {"cell": {"a": 15.814, "b": 4.135, "c": 9.276, "beta": 120.84}, "sites": [["La", "2a", 0, 0, 0], ["La", "4i", 0.3136, 0, 0.3604], ["Pd", "2c", 0, 0, 0.5], ["Pd", "4i", 0.1108, 0, 0.3496], ["Pd", "4i", 0.2934, 0, 0.9453], ["Pd", "4i", 0.5228, 0, 0.7437], ["P", "4i", 0.1167, 0, 0.8091], ["P", "4i", 0.3482, 0, 0.7349]], "relaxed_in": "r²SCAN", "before_relaxation": {"source": "a calculated one from the Alexandria database", "space_group": "C2/m", "cell": {"a": 15.894, "b": 4.123, "c": 9.648, "beta": 126.23}, "sites": [["La", "2a", 0, 0, 0], ["La", "4i", 0.3196, 0, 0.3229], ["Pd", "2c", 0, 0, 0.5], ["Pd", "4i", 0.1647, 0, 0.4164], ["Pd", "4i", 0.305, 0, 0.9696], ["Pd", "4i", 0.4921, 0, 0.7205], ["P", "4i", 0.1051, 0, 0.82], ["P", "4i", 0.3392, 0, 0.7352]]}}, "values": {"formation_energy_eV_per_atom": -1.056, "energy_above_hull_meV_per_atom": 60, "cohesive_energy_eV_per_atom": 4.92, "band_gap_eV": 0.0, "states_at_fermi_level_per_eV_per_atom": 0.31, "unenhanced_sommerfeld_coefficient_mJ_per_K2_per_mol_of_atoms": 0.73, "density_g_per_cm3": 8.2, "volume_Å3_per_atom": 18.6, "magnetic_order": "none", "dimensions_of_bonding": 3, "is_polar": false, "nearest_neighbours_Å": {"Pd–P": 2.41, "La–Pd": 2.79, "La–P": 3.05}, "neighbours": {"La1": "6 Pd (2 at 2.79 and 4 at 3.31 Å, the nearest two 180° apart) and 6 P (2 at 3.14 and 4 at 3.17 Å)", "La2": "5 P (2 at 3.05, 2 at 3.12 and 1 at 3.23 Å) and 9 Pd at 3.11 to 3.40 Å", "Pd1": "2 P at 2.49 Å (180° apart), 6 Pd (2 at 2.74 and 4 at 2.95 Å) and 4 La at 3.28 Å", "Pd2": "2 P at 2.41 Å (118° apart), 3 Pd (1 at 2.74 and 2 at 2.76 Å) and 4 La (1 at 2.79, 2 at 3.11 and 1 at 3.16 Å) [1 more P at 3.11 Å]", "Pd3": "4 P (1 at 2.41, 1 at 2.51 and 2 at 2.86 Å, the nearest two 111° apart), 3 Pd (1 at 2.86 and 2 at 2.94 Å) and 2 La at 3.20 Å", "Pd4": "3 P (2 at 2.43 and 1 at 2.72 Å), 5 Pd (2 at 2.76, 1 at 2.86 and 2 at 2.95 Å) and 4 La (1 at 3.19, 2 at 3.31 and 1 at 3.40 Å)", "P1": "7 Pd (4 at 2.41 to 2.49 and 3 at 2.86 to 3.11 Å) and 3 La (2 at 3.12 and 1 at 3.14 Å)", "P2": "4 Pd (2 at 2.41, 1 at 2.51 and 1 at 2.72 Å) and 5 La (2 at 3.05, 2 at 3.17 and 1 at 3.23 Å)"}, "lowest_mixture_of_other_formulas": [{"formula": "La2Pd4P3", "space_group": "I-4m2", "share_of_atoms": 0.643, "formation_energy_eV_per_atom": -1.188, "structure_is_by_analogy": true}, {"formula": "LaPd3P", "space_group": "Aea2", "share_of_atoms": 0.357, "formation_energy_eV_per_atom": -0.986, "structure_is_by_analogy": true}], "energy_above_that_mixture_meV_per_atom": 60}, "notes_on_the_results": {"notes": ["The crystal's relaxation moved far from the starting structure.", "Through its 6 P, La1 shares edges with 4 La and 10 Pd, and corners with 12 La (La–P–La 119 to 149°) and 8 Pd. Through its 5 P, La2 shares edges with 5 La and 5 Pd, and corners with 6 La (La–P–La 119 to 149°) and 14 Pd. Through its 2 to 4 P, each Pd shares edges with 0 to 5 La and 0 to 3 Pd, and corners with 4 to 6 La and 6 to 12 Pd (Pd–P–Pd 65 to 144°).", "Another structure of this formula, one built by analogy with a form of Gd₃Pd₇P₄, in space group C2/m too but with its atoms arranged differently, lies 18 meV per atom above the crystal.", "No lower state came from starting with parallel spins."]}, "run_times": {"relaxation_and_ground_state": ["The learned potential PET-MAD, first guess at the structure, which DFT may not use (14 atoms): 9 s on 4 vCPUs (AMD EPYC).", "r²SCAN single point, 2 runs (14 atoms): 29 s (120 k-points, light settings) and 35 s (40 k-points, spin-polarised) on 4 vCPUs (Intel Xeon).", "r²SCAN single point, 3 runs (14 atoms): from 8 s (120 k-points, spin-polarised, light settings) to 17 s (400 k-points) on 16 vCPUs, summing to 35 s.", "r²SCAN relaxation, 2 runs (14 atoms): 24 s (144 k-points, 3 steps) and 52 s (160 k-points, 13 steps) on 16 vCPUs (Intel Xeon).", "r²SCAN single point with band energies (14 atoms, 200 k-points, bands at 270 k-points): 16 s on 16 vCPUs (AMD EPYC).", "Together these used 39 vCPU-minutes."]}}